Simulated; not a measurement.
{"formula": "Si", "space_group": "Cm", "property": "elastic stiffness", "method": {"name": "r²SCAN, from the stresses under strains of about 1% with the atoms relaxed, at 0 K", "program": "dft", "known_error": "In our tests of r²SCAN on semiconductors and insulators without moments, the bulk modulus was typically 6% from the measured one (167 crystals), and the shear modulus 4%, mostly too high (57)."}, "notes": ["The constants are the independent ones, in Voigt's notation, with x along a and y in the plane of a and b.", "The first three moduli are a polycrystal's, as Hill's means of Reuss's and Voigt's bounds, and they give the sound speeds and the Debye temperature. The hydrostatic bulk modulus is a single crystal's, in the limit of zero pressure. The minimum conductivity is Cahill's estimate of what vibrations alone would carry in the same solid fully disordered, at high temperature, and isn't the crystal's.", "An elastically stable crystal can still have unstable vibrations.", "The remaining notes are on the crystal's structure and ground state.", "The gap in r²SCAN is typically 20 to 30% too narrow, by our tests."], "caution": "The crystal's structure or ground state is in some doubt; see the notes after the results.", "values": {"bulk_modulus_GPa": 87.1, "shear_modulus_GPa": 50.7, "young_modulus_GPa": 127, "poisson_ratio": 0.26, "elastically_stable": true, "elastic_constants_GPa": {"C11": 165, "C12": 51.8, "C13": 53.1, "C22": 175, "C23": 36.6, "C33": 161, "C44": 41.0, "C55": 50.3, "C66": 45.8, "C15": -0.1, "C25": 5.6, "C35": -7.3, "C46": 1.2}, "density_g_per_cm3": 2.18, "hydrostatic_bulk_modulus_GPa": 87.0, "bulk_modulus_bounds_GPa": [87.0, 87.2], "shear_modulus_bounds_GPa": [49.9, 51.5], "universal_anisotropy_index": 0.16, "bulk_over_shear_modulus": 1.72, "young_moduli_along_x_y_z_GPa": [138, 156, 141], "linear_compressibilities_along_x_y_z_per_TPa": [3.52, 3.78, 4.19], "longitudinal_sound_speed_km_per_s": 8.43, "transverse_sound_speed_km_per_s": 4.82, "mean_sound_speed_km_per_s": 5.36, "debye_temperature_K": 575, "minimum_lattice_thermal_conductivity_W_per_m_K": 1.3}, "measured": ["Measured on Si (diamond type, Fd-3m): Debye temperature 625 K.", "Measured on Si (Fd-3m): Debye temperature 645 K (single crystal, 280 K).", "Measured on Si (phase not stated): Debye temperature 645 K (listed as high-temperature value).", "Measured on Si (phase not stated): Poisson's ratio 0.22 (isotropic average).", "Measured on Si (cubic, Fd-3m): Poisson's ratio 0.28.", "Measured on Si (Fd-3m): Poisson's ratio 0.28 (298 K).", "Measured on Si (Fd-3m): Young's modulus 162 GPa.", "Measured on Si (Fd-3m): Young's modulus 169 GPa (along cantilever length).", "Measured on Si (Fd-3m): Young's modulus 179 GPa (single crystal, 298 K, whisker).", "Measured on Si (phase not stated): bulk modulus 97.8 GPa (isothermal, zero pressure).", "Measured on Si (Fd-3m): bulk modulus 99 GPa (experimental reference value).", "Measured on Si (diamond, Fd-3m): bulk modulus 98.8 GPa.", "Measured on Si (phase not stated): density 2.33 g/cm³ (77 K).", "Measured on Si (diamond, Fd-3m): density 2.32 g/cm³ (295 K).", "Measured on Si (diamond type, Fd-3m): density 2.33 g/cm³.", "Measured on Si (Fd-3m): longitudinal speed of sound 8.43 km/s (approximate).", "Measured on Si (Fd-3m): longitudinal speed of sound 9101 m/s.", "Measured on Si (Fd-3m): longitudinal speed of sound 8429 m/s.", "Measured on Si (Fd-3m): shear modulus 66.6 GPa (isotropic aggregate from single-crystal elastic constants).", "Measured on Si (Fd-3m): shear modulus 66.2 GPa.", "Measured on Si (Fd-3m): shear modulus 66.7 GPa (298 K, Voigt-Reuss-Hill average).", "Measured on Si (Fd-3m): transverse speed of sound 5.41 km/s.", "Measured on Si (Fd-3m): transverse speed of sound 5.34 km/s."], "structure": {"cell": {"a": 8.826, "b": 11.481, "c": 7.56, "beta": 116.57}, "sites": [["Si", "2a", 0, 0, 0], ["Si", "2a", 0.0192, 0, 0.4763], ["Si", "2a", 0.162, 0, 0.8235], ["Si", "2a", 0.2074, 0, 0.3316], ["Si", "4b", 0.0361, 0.3962, 0.7708], ["Si", "4b", 0.0605, 0.3997, 0.2595], ["Si", "4b", 0.3152, 0.3439, 0.9853], ["Si", "4b", 0.3316, 0.3435, 0.3134], ["Si", "4b", 0.3723, 0.1502, 0.9343], ["Si", "4b", 0.4117, 0.154, 0.4353]], "relaxed_in": "r²SCAN", "starting_structure": "a calculated one from the Open Quantum Materials Database"}, "ground_state": {"method": "r²SCAN", "program": "dft", "energy_above_hull_meV_per_atom": 87, "magnetic_order": "none"}, "notes_on_the_results": {"notes": ["The remaining notes are on the crystal's structure and ground state.", "Another structure of this formula, a measured one (COD 4104917) in space group Fd-3m, lies 87 meV per atom below the crystal."]}, "run_times": {"this_property": ["r²SCAN relaxation in a fixed cell for the elastic constants, 9 runs (16 atoms, 60 k-points): from 6 s (3 steps) to 27 s (4 steps) on 16 vCPUs, summing to 3.0 min."]}}